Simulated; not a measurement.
{"material": "amorphous SiO₂/largely crystalline HfO₂ with an oxide layer of Tb", "family": "dipole layers between amorphous silica and largely crystalline hafnia", "design": {"dopant": "Tb", "codopant": null, "share": 50}, "added_cations_1e14_per_cm2": {"Tb": 7.26}, "method": "Learned potentials made this structure. NEP89 quenched the two films, and PET-MAD relaxed them, and then, with every mass set to 25 u, melted the middle of the stack at 5000 K, held it at 3200 K for 4.5 ps, cooled it to 1400 K in 9 ps and then to 100 K, and relaxed it. r²SCAN in our DFT code at 500 eV (PAW, Γ point, dipole correction) then relaxed it for up to 12 steps, towards 0.12 eV/Å. Atoms tagged 0 stayed where the potentials put them, and those tagged 2 moved as one body. The undoped stacks' and crystalline oxides' values were calculated beforehand in our DFT code, with the same PAW files. A threshold shift is the vacuum step of a blank, which is the same stack with a layer of HfO₂, less this stack's. The learned potential is poor for open 4f shells, so it melted Y in place of Tb, and only the DFT relaxation tells the two apart. There Tb is trivalent, with its 4f electrons held in the core, so their levels are left out of the gap.", "check_against_measurements": "This method missed its check: for six elements, differences between mean shifts were 0.32 V off, where 0.25 was allowed and predicting no change gives 0.44. That supports a large change's direction, and not its size. The other quantities are unchecked. No measured shift was compared for Tb.", "limits": "There is no silicon channel, gate metal or fixed charge, and the layer was put at the interface by hand. The potentials have no explicit long-range electrostatics. PET-MAD's energies favour large dipoles more than r²SCAN's do, so it probably exaggerates differences between layers. The slab's free faces can set its gap. The melt's height is fixed by an assumed volume for each oxide, which the added thickness mostly repeats.", "note": "This is one small glass. Its step scatters from glass to glass by 0.6 to 1.2 V, depending on the layer, so only the mean of many is a prediction. A state's shares are as our DFT code divides it among the atoms, and another division would give other shares.", "caution": "Some of these results are doubtful; see the notes after them.", "zero_of_the_shifts": "The blank only adds HfO₂ to HfO₂, which should shift nothing, yet its vacuum step lies 0.26 ± 0.05 V from that of the stack with no layer, for an unknown cause. So the zero of these shifts is unsure by about that much, and those from the blank were mostly more negative than the measured ones.", "threshold_shift_of_all_cells_V": {"mean": -0.387, "standard_error": 0.08, "cells": 128, "mean_from_the_stack_with_no_layer": -0.123}, "r2SCAN": {"vacuum_step_hafnia_less_silica_eV": -0.248, "slab_gap_eV": 3.981, "highest_filled_state_shares": {"Si": 0.01, "O": 0.95, "Hf": 0.03, "Tb": 0.0}, "lowest_empty_state_shares": {"Si": 0.17, "O": 0.65, "Hf": 0.03, "Tb": 0.16}, "threshold_shift_V": -1.018, "largest_force_left_eV_per_angstrom": 0.086, "dopants": {"Tb": {"effective_coordination_number": 5.1, "oxygen_bond_angstrom": 2.259, "share_of_its_oxygens_on_Si": 0.46, "share_of_its_oxygens_on_Hf": 0.66}}, "Si_O_Si_bridges": 39, "oxygens_on_one_Si": 18, "O_O_bonds": 0}, "structure_from_the_learned_potentials": {"cell_angstrom": [10.5, 10.5, 29.0], "elements": "Si O Si O O O O O O Si O O Si O O O Si O O O Si O O O Si O O O O O Si O Si Si Si Si Si Si O O O O O Si Si O O O Si O O Si O Si Si O O Si O Si O O O O Si O O O O O Si O O O O Hf O O O O Hf O O Hf O Hf Hf O O O O O Hf O Hf O Hf O Hf Hf Hf O Hf O Hf O Hf O Hf O O Hf O O Hf O Hf O O O O O O Hf Hf Hf Hf O O O O Hf O O O O O O O O O Hf O O Tb O O Tb O O Tb Tb O Tb O O Tb O O Tb O O O Tb", "tags": "11010110011110111000000011111010111100011100100100101001100110111001000112222112122212121111211211121212221122211211221112111221122222221111221211111111111111111111", "positions_angstrom": [[2.339, 4.473, 10.615], [6.02, 2.26, 14.761], [9.562, 9.841, 6.323], [8.448, 9.666, 13.157], [8.583, 8.67, 5.715], [1.705, 5.829, 11.391], [0.297, 9.729, 14.651], [3.155, 3.699, 7.878], [9.185, 4.072, 5.618], [2.582, 7.294, 11.38], [3.158, 0.232, 9.937], [3.13, 3.429, 11.496], [7.77, 8.126, 9.533], [2.905, 9.26, 7.611], [6.319, 8.02, 10.31], [6.443, 2.852, 10.104], [2.212, 9.638, 9.196], [1.441, 1.63, 7.314], [7.373, 2.01, 5.798], [2.531, 6.176, 7.328], [7.741, 3.559, 6.249], [5.068, 5.57, 7.608], [2.299, 7.861, 5.387], [6.284, 1.317, 8.069], [4.371, 8.44, 15.792], [1.403, 3.482, 9.642], [9.96, 1.451, 13.788], [2.889, 8.858, 15.195], [0.602, 1.245, 16.07], [8.574, 0.166, 7.34], [9.625, 0.195, 9.903], [7.752, 3.458, 7.905], [5.829, 6.894, 11.376], [7.411, 2.261, 8.924], [4.961, 3.013, 15.776], [6.162, 1.953, 13.193], [7.122, 0.737, 6.813], [2.515, 6.272, 5.71], [0.587, 4.054, 7.334], [6.939, 6.904, 12.579], [5.288, 8.747, 14.484], [3.383, 5.404, 9.728], [2.121, 0.061, 5.41], [1.067, 1.28, 5.745], [6.706, 4.061, 11.27], [4.037, 5.784, 5.234], [10.129, 0.573, 5.41], [0.606, 10.219, 9.285], [3.575, 5.255, 8.162], [0.416, 9.106, 6.835], [5.749, 3.593, 17.103], [7.108, 8.424, 6.414], [5.788, 3.347, 12.413], [5.492, 5.781, 6.047], [1.964, 9.177, 6.285], [8.49, 9.556, 9.784], [5.905, 5.375, 10.766], [1.657, 3.068, 8.05], [7.347, 8.009, 7.973], [0.79, 0.824, 14.499], [8.778, 7.01, 10.068], [6.373, 9.893, 6.254], [4.226, 7.24, 11.692], [2.271, 8.212, 10.059], [8.964, 0.62, 12.79], [0.985, 2.749, 5.036], [1.237, 5.369, 5.162], [8.792, 1.577, 9.411], [6.233, 7.219, 5.781], [6.572, 4.59, 5.721], [0.334, 4.105, 5.733], [8.227, 4.308, 11.606], [9.8, 6.962, 13.938], [2.349, 8.094, 22.144], [0.586, 3.161, 23.959], [4.098, 6.981, 22.431], [5.844, 5.574, 21.945], [0.486, 1.403, 20.22], [4.063, 1.448, 20.322], [7.602, 0.354, 23.896], [5.89, 0.16, 19.907], [4.094, 3.165, 23.957], [0.592, 0.352, 23.902], [4.092, 1.73, 22.432], [2.047, 8.094, 12.709], [0.598, 6.978, 22.437], [9.298, 5.272, 19.825], [7.59, 3.164, 23.955], [7.676, 1.457, 20.292], [7.772, 6.785, 16.049], [2.334, 6.466, 18.256], [9.38, 3.923, 17.434], [9.34, 4.314, 23.532], [7.633, 1.572, 12.692], [4.067, 2.425, 18.371], [2.336, 0.318, 21.947], [0.645, 7.908, 18.734], [4.255, 4.162, 19.636], [9.316, 0.078, 19.857], [2.34, 4.313, 23.532], [9.848, 10.044, 16.568], [5.842, 2.845, 22.137], [2.367, 5.148, 19.804], [4.09, 5.605, 23.898], [0.588, 1.727, 22.43], [4.104, 8.413, 23.959], [5.911, 5.452, 19.879], [0.652, 6.634, 20.323], [5.843, 4.315, 23.526], [7.598, 8.414, 23.957], [5.848, 8.098, 22.136], [2.953, 5.29, 16.359], [0.567, 4.173, 19.737], [9.341, 5.574, 21.951], [2.34, 10.495, 19.862], [7.523, 4.223, 19.554], [9.351, 9.566, 23.528], [9.351, 8.095, 22.144], [2.285, 9.026, 18.342], [5.799, 1.323, 18.339], [9.474, 6.543, 18.304], [0.603, 8.41, 23.964], [4.098, 4.243, 15.142], [3.998, 7.864, 18.562], [1.017, 7.824, 14.616], [7.593, 1.73, 22.426], [5.851, 9.563, 23.527], [7.658, 6.632, 20.345], [5.771, 6.77, 18.44], [5.845, 0.321, 21.945], [7.589, 5.606, 23.904], [7.598, 6.981, 22.431], [4.094, 0.354, 23.9], [2.339, 2.842, 22.147], [9.346, 0.32, 21.941], [2.334, 5.569, 21.949], [9.556, 9.135, 18.352], [9.3, 1.096, 18.025], [3.999, 6.66, 20.313], [4.259, 9.397, 19.869], [0.592, 5.602, 23.909], [2.349, 9.563, 23.532], [7.422, 9.466, 19.607], [9.34, 2.848, 22.139], [7.583, 2.635, 18.081], [5.053, 0.892, 12.582], [2.171, 0.85, 13.712], [9.068, 6.215, 11.957], [4.082, 6.926, 16.35], [2.389, 1.301, 18.397], [0.59, 2.546, 18.11], [7.503, 8.228, 14.399], [8.056, 9.554, 16.136], [9.585, 5.784, 16.243], [2.475, 3.946, 17.815], [0.602, 9.37, 20.193], [3.569, 9.81, 13.317], [1.383, 5.879, 15.363], [9.88, 0.556, 11.442], [7.555, 7.983, 17.921], [0.268, 8.032, 16.515], [3.937, 1.951, 16.388], [5.004, 9.054, 17.153], [4.296, 1.867, 10.752]]}, "structure_after_r2SCAN": {"cell_angstrom": [10.5, 10.5, 29.0], "elements": "Si O Si O O O O O O Si O O Si O O O Si O O O Si O O O Si O O O O O Si O Si Si Si Si Si Si O O O O O Si Si O O O Si O O Si O Si Si O O Si O Si O O O O Si O O O O O Si O O O O Hf O O O O Hf O O Hf O Hf Hf O O O O O Hf O Hf O Hf O Hf Hf Hf O Hf O Hf O Hf O Hf O O Hf O O Hf O Hf O O O O O O Hf Hf Hf Hf O O O O Hf O O O O O O O O O Hf O O Tb O O Tb O O Tb Tb O Tb O O Tb O O Tb O O O Tb", "tags": "11010110011110111000000011111010111100011100100100101001100110111001000112222112122212121111211211121212221122211211221112111221122222221111221211111111111111111111", "positions_angstrom": [[2.368, 4.428, 10.614], [6.182, 1.937, 14.847], [9.562, 9.841, 6.323], [8.464, 9.285, 13.172], [8.583, 8.67, 5.715], [1.712, 5.77, 11.375], [0.308, 9.219, 14.791], [3.155, 3.699, 7.878], [9.185, 4.072, 5.618], [2.6, 7.229, 11.418], [3.133, 0.223, 9.904], [3.163, 3.39, 11.497], [7.765, 8.051, 9.536], [2.905, 9.26, 7.611], [6.316, 7.868, 10.3], [6.447, 2.77, 10.131], [2.198, 9.604, 9.215], [1.441, 1.63, 7.314], [7.373, 2.01, 5.798], [2.531, 6.176, 7.328], [7.741, 3.559, 6.249], [5.068, 5.57, 7.608], [2.299, 7.861, 5.387], [6.284, 1.317, 8.069], [4.414, 7.883, 15.963], [1.41, 3.462, 9.641], [9.942, 0.991, 13.93], [2.947, 8.39, 15.388], [0.564, 0.708, 16.231], [8.574, 0.166, 7.34], [9.6, 0.116, 9.933], [7.752, 3.458, 7.905], [5.839, 6.761, 11.393], [7.423, 2.24, 8.934], [5.066, 2.486, 15.934], [6.215, 1.68, 13.265], [7.122, 0.737, 6.813], [2.515, 6.272, 5.71], [0.587, 4.054, 7.334], [6.97, 6.744, 12.564], [5.343, 8.255, 14.676], [3.399, 5.381, 9.73], [2.121, 0.061, 5.41], [1.067, 1.28, 5.745], [6.698, 3.908, 11.356], [4.037, 5.784, 5.234], [10.129, 0.573, 5.41], [0.581, 10.161, 9.293], [3.575, 5.255, 8.162], [0.416, 9.106, 6.835], [5.815, 2.972, 17.311], [7.108, 8.424, 6.414], [5.851, 3.092, 12.492], [5.492, 5.781, 6.047], [1.964, 9.177, 6.285], [8.436, 9.507, 9.784], [5.86, 5.207, 10.865], [1.657, 3.068, 8.05], [7.347, 8.009, 7.973], [0.744, 0.329, 14.658], [8.786, 6.935, 10.029], [6.373, 9.893, 6.254], [4.249, 7.159, 11.714], [2.29, 8.197, 10.124], [8.96, 0.257, 12.852], [0.985, 2.749, 5.036], [1.237, 5.369, 5.162], [8.789, 1.528, 9.452], [6.233, 7.219, 5.781], [6.572, 4.59, 5.721], [0.334, 4.105, 5.733], [8.222, 4.173, 11.661], [9.867, 6.587, 13.969], [2.411, 7.304, 22.276], [0.648, 2.37, 24.091], [4.16, 6.19, 22.563], [5.905, 4.784, 22.077], [0.577, 0.653, 20.352], [4.111, 0.701, 20.437], [7.664, -0.436, 24.028], [5.93, -0.567, 20.037], [4.156, 2.374, 24.09], [0.654, -0.438, 24.034], [4.153, 0.939, 22.565], [2.096, 7.9, 12.819], [0.66, 6.187, 22.57], [9.353, 4.547, 19.911], [7.652, 2.373, 24.087], [7.724, 0.712, 20.42], [7.881, 6.23, 16.091], [2.392, 5.754, 18.377], [9.421, 3.318, 17.688], [9.402, 3.523, 23.664], [7.653, 1.242, 12.723], [4.117, 1.708, 18.467], [2.398, -0.473, 22.08], [0.696, 7.216, 18.872], [4.29, 3.411, 19.767], [9.365, -0.661, 20.004], [2.402, 3.522, 23.665], [9.903, 9.43, 16.748], [5.904, 2.055, 22.27], [2.423, 4.424, 19.945], [4.152, 4.814, 24.031], [0.65, 0.937, 22.562], [4.166, 7.622, 24.091], [5.955, 4.687, 20.006], [0.706, 5.906, 20.435], [5.905, 3.524, 23.659], [7.659, 7.623, 24.089], [5.91, 7.307, 22.268], [2.927, 4.701, 16.497], [0.638, 3.454, 19.918], [9.403, 4.783, 22.084], [2.401, 9.781, 19.986], [7.575, 3.469, 19.761], [9.413, 8.775, 23.66], [9.413, 7.305, 22.276], [2.355, 8.31, 18.487], [5.838, 0.611, 18.465], [9.536, 5.871, 18.4], [0.664, 7.62, 24.097], [4.163, 3.698, 15.341], [4.064, 7.139, 18.717], [1.075, 7.326, 14.738], [7.655, 0.939, 22.558], [5.912, 8.772, 23.66], [7.715, 5.892, 20.433], [5.798, 5.988, 18.54], [5.907, -0.47, 22.077], [7.651, 4.816, 24.037], [7.66, 6.19, 22.564], [4.156, -0.436, 24.033], [2.401, 2.051, 22.279], [9.408, -0.47, 22.073], [2.396, 4.779, 22.081], [9.598, 8.436, 18.488], [9.369, 0.413, 18.21], [4.054, 5.905, 20.439], [4.323, 8.649, 20.024], [0.654, 4.812, 24.042], [2.411, 8.773, 23.665], [7.468, 8.744, 19.749], [9.402, 2.057, 22.271], [7.64, 1.913, 18.265], [5.032, 0.677, 12.698], [2.139, 0.446, 13.907], [9.116, 6.084, 11.932], [4.045, 6.353, 16.429], [2.467, 0.57, 18.482], [0.654, 1.866, 18.3], [7.578, 7.806, 14.533], [8.107, 9.032, 16.304], [9.656, 5.132, 16.333], [2.524, 3.253, 17.9], [0.657, 8.633, 20.332], [3.649, 9.492, 13.585], [1.403, 5.323, 15.438], [9.86, 0.352, 11.493], [7.59, 7.257, 18.08], [0.328, 7.44, 16.617], [4.114, 1.298, 16.431], [5.125, 8.354, 17.35], [4.301, 1.732, 10.872]]}, "notes_on_the_results": {"known_limit": "Where our DFT code holds a lanthanide's 4f shell in the core, it uses pslibrary's PAW files with an added f projector. That projector was set by agreement with VASP, so a repeat in VASP isn't wholly independent. "}, "run_times": ["melt and quench of 2 cells with the learned potential PET-MAD, 64 runs (164 atoms): 2,140 to 5,360 s each on 4 vCPUs (AMD EPYC, Intel Xeon).", "r²SCAN relaxation in our DFT code, 128 runs (164 atoms): 125 to 1,209 s each on 16 vCPUs (AMD EPYC, Intel Xeon).", "HSE06 single point in our DFT code, 4 runs (164 atoms): 485 to 1,834 s each on 16 vCPUs (AMD EPYC, Intel Xeon)."]}